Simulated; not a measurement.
{"property": "capture of carriers at a defect's level", "host": "germanium", "formula": "Ge", "space_group": "Fd-3m", "defect": "S on a site of Ge next to Sn on a site of Ge", "symbol": "S_Ge–Sn_Ge", "level": "(+1/0)", "series": ["Capture at the levels of S_Ge–Sn_Ge in germanium", "Capture at the (+1/0) level of S_Ge in germanium, alone and with a neighbouring defect", "Capture at the (+1/0) level of Sn_Ge in germanium, alone and with a neighbouring defect"], "method": "Every value is calculated by DFT, and not measured, in our plane-wave PAW DFT code. Each is under its method's name: the screened hybrid HSE06; DD-r²SCAN, which is r²SCAN with a share of 1/ε∞ = 0.065 of unscreened exact exchange; the middle-range hybrid HISS; or plain r²SCAN, whose gap is too narrow. The cell has 216 sites, on the measured lattice (at 298 K, doi:10.1107/S0021889875010965), with a shifted 2×2×2 k-mesh and smooth cutoffs centred on 360 eV (HSE06 and HISS) and 390 eV (DD-r²SCAN and r²SCAN). The defect's runs and the band edges take large frozen cores for Ge. Each charge's start came from a search of many sites, shapes and spins in r²SCAN and HSE06, on an earlier build. HSE06 relaxed those starts. To find two states that a downhill path joins, one charge's structure is then given the other charge and relaxed. Each method relaxed both states at those spins, and followed each along the line through the minima, with closed shells kept unpolarised. Lower electronic states were searched for at both minima's structures, and not at the other points. The points take a looser SCF tolerance than the default, which moved a test's energy by under 0.2 meV. Where the carrier leaves its orbital on the defect, the difference of the two curves is extended as a straight line. Levels have Kumagai and Oba's correction (Phys. Rev. B 89, 195205), and count from that method's own band edges. Cross-sections follow Alkauskas, Yan and Van de Walle (Phys. Rev. B 90, 075202), on each method's anharmonic curves. All take HSE06's electron–phonon coupling with the bands within 26 meV of the edge, uncorrected for the cell's charge, and a point charge's Sommerfeld factor at HSE06's harmonic mean mass. That analysis is by our own code. There is no spin–orbit coupling, dispersion term, vibrational entropy or narrowing of the gap by vibrations.", "lab_check": {"result": "This kind missed most of the marks that were set before it was compared with measurements. Only its levels passed. The figures are HSE06's, mostly for Si, Ge and GaN, and no gate oxide or silicon nitride was checked.", "levels": "Passed in HSE06 and DD-r²SCAN, and missed in the other two. 55 of 57 were found, and missed by 0.13 eV on average (10% of the gap), and by up to 0.67. DD-r²SCAN's missed by 0.13, HISS's by 0.18 and r²SCAN's by 0.28. Differences within a host missed by 0.14 eV, which is 90% of their mean size, though those over 0.2 eV had the right sign in 93% of pairs. The only three in oxides (Ga₂O₃ and ZnO) were all about 0.4 eV too shallow (34 to 71% of their depth). HSE06's gaps of GaN and AlN are 8% too narrow, and the other hybrids' 5 to 16% too wide. Oxides' gaps may be further off.", "relaxation_energies": "Missed. 20 were too large by 0.17 eV on average (53% of the measured mean), as an offset and not a factor, and the other hybrids' were larger still. In GaN about 0.07 eV of that comes from how the measured ones are defined. Changes within a host were good to 28%, and those over 0.1 eV had the right sign in 96% of pairs. Ten phonon energies were 37% too low, largely as they leave out the ions beyond the cell.", "light": "Missed. All 16 energies were too low, by 0.45 eV on average (17%; DD-r²SCAN's missed by 12% and HISS's by 11%) and by up to 1.3 in ZnO, though changes over 0.2 eV within a host all had the right sign. Ten widths in GaN were within 11% on average, but their order was unreliable.", "cross_sections": "Missed badly. 30 of 44 got a value. The 16 that release under three times their relaxation energy were off by a median factor of 10, and by up to 10⁵. The other 14 were off by a median factor of about 6,000, and by up to 10¹⁰ or more, nearly all too low, as were all 7 at attractive centres.", "barriers": "Missed. The cross-sections' own had a value for only 11, which missed by 0.02 eV on average, or as much as their size. Of the 16 classical barriers on the curves, 8 were under 0.1 eV, and the rest were 0.12 to 2.3 eV. So a high barrier or a small cross-section here doesn't show that the real capture is slow."}, "known_error": "A random sample, of 69 levels of 25 defects, was repeated in HSE06 in a cell about twice as large, at one k-point. In gaps over 2 eV the levels moved by 0.3% of the gap on average, the relaxation energies by 1.5% of their mean and the barriers by 5% of theirs. In narrower gaps those were 1.3%, 7% and 27%, the last mostly in a few cases. Cross-sections typically moved under twofold, but at worst by over 10⁵ (in Ge). By the later, fuller set of those repeats, about one in nine distances between the minima, and one in seven Huang–Rhys factors, moved by 10% or more. Searching 26 crossings in all coordinates changed their barriers by about 20% of their mean, and lowered 5 by over 0.1 eV. In a small cell, VASP's HSE06 repeated 172 sums of the two relaxation energies to 0.3% of their mean in the wider gaps, and to 0.5% in the narrower. In one more it ended in another electronic state, and was 55% higher. A barrier that rests on an extended curve is rough. Searching 61 defects again, with three times the random moves, found a lower state at 7 of their 183 stable charges (4%).", "definitions": "Q is the mass-weighted distance along the straight line from the higher charge's minimum (x = 0) to the lower's (x = 1). A charge's relaxation energy is its energy at the other's structure above its own minimum. Its phonon energy is from the cell's curvature along Q about that minimum, and its Huang–Rhys factor counts the phonons in its relaxation. A barrier on the curves is the least classical energy at which the two states meet, with the carrier at its band's edge. Tunnelling or a crossing off the line can make a real activation energy far lower, and a repulsive centre's field adds to it. Marcus's is (released − λ)²/4λ, for the mean relaxation energy λ, where the two are within twofold. A capture is inverted if it releases more than the final charge's relaxation energy. Light's energies are vertical ones, between the level and that band's edge. They're given where they lie in the gap and both charges keep the carrier on the defect, and don't show that it glows. A width is at half height, for a Gaussian. It takes one vibration along the line for all those in the cell, and so is narrower than they would give wherever soft and stiff ones both take part. A cross-section is for direct capture by many phonons alone, into one final structure, and is the coefficient over √(3kT/m), with the density-of-states mass. It leaves out capture through excited or hydrogen-like states, other vibrations, Auger capture and light, so a real one can be far larger. The carrier is taken to be in its band, though many oxides trap holes by themselves. A host's atom between the sites, with an empty site beside it, has sometimes just swung aside by about 1 Å, with its bonds whole. A small v is a vacancy.", "notes_with_values_in_HSE06_unless_they_name_another_method": ["Some of these results are doubtful; see the notes after them."], "band_gap_eV": {"HSE06": 0.79, "DD-r²SCAN": 0.7, "HISS": 1.06, "r²SCAN": 0.45}, "level_above_valence_band_eV": {"HSE06": 0.46, "DD-r²SCAN": 0.45, "HISS": 0.61, "r²SCAN": 0.35}, "distance_between_the_minima_u½Å": {"HSE06": 8.61, "DD-r²SCAN": 8.32, "HISS": 7.9, "r²SCAN": 8.42}, "longest_move_of_an_atom_Å": {"HSE06": 1.17, "DD-r²SCAN": 1.14, "HISS": 1.09, "r²SCAN": 1.15}, "states": [{"charge": 1, "net_spin_μB": 1, "structure_in_HSE06": "One S lies on a 4-fold site of Ge, with 3 Ge at 2.51 Å and 1 Sn at 2.62 Å. One Sn lies on a 4-fold site of Ge, with 3 Ge at 2.59 Å and 1 S at 2.62 Å. Those two atoms are 2.62 Å apart.", "relaxation_is_a_rough_one_from_an_extended_curve_in": "HSE06 and DD-r²SCAN", "relaxation_energy_eV": {"HSE06": 0.68, "DD-r²SCAN": 0.63, "HISS": 0.62}, "phonon_energy_meV": {"HSE06": 16, "DD-r²SCAN": 15, "HISS": 14}, "Huang_Rhys_factor": {"HSE06": 44.0, "DD-r²SCAN": 42.0, "HISS": 43.0}}, {"charge": 0, "net_spin_μB": 0, "structure_in_HSE06": "One S lies between the sites, with 2 Ge at 2.35 Å and 1 Sn at 2.53 Å. One Sn lies on a 4-fold site of Ge, with 1 S at 2.53 Å and 3 Ge at 2.59 to 2.60 Å. A 4-fold site of Ge is empty, 1.13 Å from the S and 2.48 Å from the Sn. Those two atoms are 2.53 Å apart.", "relaxation_energy_eV": {"HSE06": 0.14, "DD-r²SCAN": 0.06, "HISS": 0.24}, "phonon_energy_meV": {"HSE06": 15, "DD-r²SCAN": 14, "HISS": 15}, "Huang_Rhys_factor": {"HSE06": 9.6, "DD-r²SCAN": 4.4, "HISS": 16.0}}], "electron_capture": {"reaction": "S_Ge–Sn_Ge(+1) + e⁻ → S_Ge–Sn_Ge(0)", "centre": "attractive", "energy_released_eV": {"HSE06": 0.33, "DD-r²SCAN": 0.26, "HISS": 0.45, "r²SCAN": 0.1}, "barrier_on_the_curves_eV": {"HSE06": "not found, as the level stops moving", "DD-r²SCAN": "not found, as the level stops moving", "HISS": "not found, as the level stops moving"}, "emitted_light_eV": {"HSE06": 0.19, "DD-r²SCAN": 0.19, "HISS": 0.21}, "no_cross_section": "No usable electron–phonon coupling was obtained."}, "hole_capture": {"reaction": "S_Ge–Sn_Ge(0) + h⁺ → S_Ge–Sn_Ge(+1)", "centre": "neutral", "energy_released_eV": {"HSE06": 0.46, "DD-r²SCAN": 0.45, "HISS": 0.61, "r²SCAN": 0.35}, "barrier_on_the_curves_eV": {"HSE06": 0.05, "DD-r²SCAN": 0.03, "HISS": 0.0}, "absorbed_light_that_frees_the_carrier_eV": {"HSE06": 0.61, "DD-r²SCAN": 0.51, "HISS": 0.85}, "direct_multiphonon_cross_section_at_300_K_cm²": {"HSE06": 5.9e-15, "DD-r²SCAN": 9.8e-15, "HISS": 3.8e-14}, "its_range_among_the_hybrids_in_decades": 0.8, "in_HSE06": {"coupling_eV_per_u½Å": 0.009, "coupling_taken_at": "S_Ge–Sn_Ge(+1)", "Sommerfeld_factor_at_300_K": 1.0, "coefficient_at_300_K_cm³_per_s": 1.1e-07, "cross_section_cm²": {"150 K": 2.3e-15, "450 K": 6.9e-15}, "its_activation_energy_near_300_K_eV": 0.02}}, "agreement_between_methods": {"the_level_lies": {"in the gap's upper half": "HSE06, DD-r²SCAN, HISS and r²SCAN"}, "the_electron's_capture_is": {"inverted": "HSE06, DD-r²SCAN and HISS"}, "the_hole's_capture_is": {"not inverted": "HSE06, DD-r²SCAN and HISS"}, "range_of_λ_among_the_hybrids_as_percent_of_its_mean": 21}, "atoms_in_HSE06": {"orbital_that_takes_the_carrier": "By Löwdin's projections at x = 0.5 and one k-point, which can make like atoms differ, it has 36% on Ge2 (mostly p) and 10% on S1 (mostly p), and 20% on the half of the atoms that is furthest from the defect.", "bonds_and_near_distances_that_change_most_Å_from_+1_to_0": ["Ge2–S1 2.513 → 3.255", "Ge3–S1 2.513 → 2.351", "Ge1–S1 2.512 → 2.351", "S1–Sn1 2.620 → 2.531", "Ge7–Ge2 2.446 → 2.484", "Ge3–Ge8 2.448 → 2.472"], "columns": "atom | place at x = 0, in Å from the defect's middle | move to x = 1, in Å | moments at x = 0 and 1, in μB", "nearest_atoms": ["S1 | -0.76 0.76 -0.76 | 0.66 -0.66 -0.70 | 0.06 0.00", "Sn1 | 0.76 -0.76 0.76 | 0.01 -0.01 0.01 | 0.06 0.00", "Ge1 | 0.81 2.14 -2.14 | 0.02 -0.03 -0.07 | 0.11 0.00", "Ge2 | -2.14 2.14 0.81 | 0.27 -0.27 -0.20 | 0.11 0.00", "Ge3 | -2.14 -0.81 -2.14 | 0.03 -0.02 -0.07 | 0.11 0.00", "Ge4 | -0.79 -2.23 2.23 | -0.04 0.04 0.01 | 0.01 0.00", "Ge5 | 2.23 0.79 2.23 | -0.04 0.04 0.01 | 0.01 0.00", "Ge6 | 2.23 -2.23 -0.79 | 0.03 -0.03 0.04 | 0.01 0.00", "Ge7 | -3.51 3.51 -0.68 | 0.08 -0.08 0.15 | 0.01 0.00", "Ge8 | -3.51 -2.18 -0.64 | 0.02 0.06 0.03 | 0.02 0.00"]}, "curves_in_HSE06": {"columns": "x | Q in u½Å | the cell's energy in eV above its own minimum, of S_Ge–Sn_Ge(+1) | of S_Ge–Sn_Ge(0). Brackets mark a point that the curve leaves out, as one charge's electrons are changing their state there or before it, and a dash one that wasn't obtained.", "points": ["-0.79 | -6.81 | 2.678 | 2.572", "-0.62 | -5.37 | 1.456 | 1.454", "-0.44 | -3.77 | 0.635 | 0.718", "-0.26 | -2.22 | 0.198 | 0.326", "0.00 | 0.00 | 0.000 | 0.143", "0.10 | 0.86 | 0.021 | 0.160", "0.20 | 1.72 | 0.066 | 0.206", "0.30 | 2.58 | 0.104 | 0.260", "0.40 | 3.44 | 0.144 | 0.288", "0.50 | 4.30 | 0.202 | 0.256", "0.60 | 5.17 | 0.282 | 0.191", "0.70 | 6.03 | 0.376 | 0.122", "0.80 | 6.89 | 0.477 | 0.061", "0.90 | 7.75 | 0.575 | 0.017", "1.00 | 8.61 | (0.651) | 0.000", "1.26 | 10.82 | (0.857) | 0.166", "1.47 | 12.67 | (1.348) | 0.649", "1.66 | 14.33 | (2.108) | 1.408", "1.88 | 16.16 | (3.274) | 2.578"]}, "host_crystal": {"primitive_cell_Å": ["0.0000 2.8289 -2.8289", "-2.8285 -2.8288 0.0000", "0.0000 2.8289 2.8289"], "supercell_matrix": [[3, 6, 3], [3, 0, 3], [3, 0, -3]], "nearest_image_Å": 17, "means_over_directions_in_HSE06": {"optical_permittivity": 15.36, "static_permittivity": 15.4}, "masses_of_one_band_and_valley_in_HSE06": {"electron": {"density_of_states": 0.21, "harmonic_mean": 0.12}, "hole": {"density_of_states": 0.39, "harmonic_mean": 0.077}}}, "notes_on_the_results": {"notes_with_values_in_HSE06_unless_they_name_another_method": ["In S_Ge–Sn_Ge(0), S has left its site.", "In HSE06, DD-r²SCAN and HISS the level stops moving along the line before it reaches the conduction band. An excited state, which an extended curve may follow, or other motions could still take it there, so this doesn't show that electrons are captured slowly.", "In HSE06, DD-r²SCAN and HISS the carrier moves to other atoms on the way to the conduction band, and the curves follow it. Its first orbital might still reach the band.", "In HSE06 and DD-r²SCAN a curve has a hump between the minima, so the straight line is a poor path, and its barriers, phonon energies and cross-sections may be far off.", "In HISS an atom moves by over 0.6 Å, so one straight vibration describes the change only roughly.", "In r²SCAN the two states didn't keep one localised orbital and their own minima along the line, so there are no curves."]}, "run_times": ["HSE06 relaxation and search for lower electronic states in our DFT code, 3 runs (216 atoms): 46 to 81 s each on one H100.", "HSE06 in our DFT code: both charges' relaxations, the points of both curves, and the searches for lower electronic states (216 atoms): 598 s on one H100.", "HSE06 relaxation of the perfect supercell, and band edges in the primitive cell, in our DFT code (216 atoms): 15 s on one H100.", "HSE06 electron–phonon couplings with the band edges in our DFT code (216 atoms): 184 s on one H100.", "DD-r²SCAN in our DFT code: both charges' relaxations, the points of both curves, and the searches for lower electronic states (216 atoms): 871 s on one H100.", "DD-r²SCAN relaxation of the perfect supercell, and band edges in the primitive cell, in our DFT code (216 atoms): 21 s on one H200.", "HISS in our DFT code: both charges' relaxations, the points of both curves, and the searches for lower electronic states (216 atoms): 565 s on one H100.", "HISS relaxation of the perfect supercell, and band edges in the primitive cell, in our DFT code (216 atoms): 36 s on one H200.", "r²SCAN in our DFT code: both charges' relaxations, the points of both curves, and the searches for lower electronic states (216 atoms): 5,142 s on 32 vCPUs (Intel Xeon 6975P-C).", "r²SCAN relaxation of the perfect supercell, and band edges in the primitive cell, in our DFT code (216 atoms): 46 s on 32 vCPUs (AMD EPYC)."]}